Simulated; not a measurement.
{"formula": "Sr6NiZn", "space_group": "Amm2", "property": "pair of antisites", "of": {"defect": "two of Ni, Sr and Zn on each other's sites", "charge": 0}, "method": {"name": "r²SCAN supercell, relaxed in a fixed cell", "program": "dft", "known_error": "It wasn't checked against measurement; in our tests larger cells changed it by up to 0.52 eV, and may change it by more where the two atoms aren't neighbours or leave their sites."}, "notes": ["An element's sites are numbered in the order in which the structure lists them."], "caution": "Some of these results are doubtful; see the notes after them.", "structure": {"cell": {"a": 4.259, "b": 11.62, "c": 14.557}, "sites": [["Sr", "2a", 0, 0, 0], ["Sr", "2b", 0.5, 0, 0.2443], ["Sr", "4d", 0, 0.1835, 0.7498], ["Sr", "4e", 0.5, 0.1718, 0.5023], ["Ni", "2a", 0, 0, 0.6017], ["Zn", "2b", 0.5, 0, 0.6724]], "relaxed_in": "r²SCAN", "starting_structure": "a calculated one from the Alexandria database"}, "values": {"energy_to_exchange_two_nearby_atoms_eV": null}, "ground_state": {"method": "r²SCAN", "program": "dft", "energy_above_hull_meV_per_atom": 68, "magnetic_order": "ferromagnetic", "kind_of_order_is_decided_in_this_method": false}, "notes_on_the_results": {"notes": ["Those differ slightly, which adds to the error of any difference between the runs, and can by itself fail a check.", "Its energy isn't settled. Of the 34 atoms over 5.2 Å away, it moves 34 by more than the 0.5 Å that is allowed. The largest such move is Sr's 1.30 Å, so the supercell may be too small for it, or the crystal unstable. The crystal itself has a lower form, into which the defect lets it relax. With both atoms back on their own sites, the supercell of 48 atoms relaxes to 30 meV per atom under the crystal, or 1.45 eV in all. There Sr has moved furthest, by 1.10 Å, and to within 0.1 Å the space group is Imm2. A pair that lies 1.44 eV above the cheapest fails a check. Of the 24 atoms over 5.2 Å away, it moves 11 by more than the 0.5 Å that is allowed. The largest such move is Sr's 5.24 Å, so the supercell may be too small for it, or the crystal unstable. The crystal itself has a lower form, into which the defect lets it relax. With both atoms back on their own sites, the supercell of 48 atoms relaxes to 44 meV per atom under the crystal, or 2.13 eV in all. There Sr has moved furthest, by 1.14 Å, and to within 0.1 Å the space group is Pmn2_1. In a supercell of 48 atoms that repeats every 11.6 Å, the calculation gave −0.31 eV for the exchange of Ni–Zn (2.36 Å). The swap is set against the supercell relaxed without it, which lies 1.45 eV under the undistorted crystal. The cell's net moment changed by −0.98 μB. A lone swap's energy in this crystal may be very different, so nothing here counts as a value. A learned potential (PET-OMat) finds the crystal itself ready to distort, as DFT does, so DFT started from the undistorted crystal. Other minima weren't looked for, and one may be lower. Sr3–Zn (3.22 Å), Sr1–Zn (5.22 Å) and Ni–Sr2 (5.62 Å) don't count, since on relaxing one of the two atoms goes back to its own site.", "The remaining notes are on the crystal's structure and ground state.", "The magnetic order is undecided, since no order with opposed spins was tried. DFT often gives a metal weak moments that the real one lacks, so this one's may not be real."]}, "run_times": {"this_property": ["The learned potential PET-OMat, relaxations of a supercell with an antisite pair, 2 runs (48 atoms): 51 s (4 defect positions) and 77 s (11 defect positions) on 16 vCPUs.", "r²SCAN relaxation in a fixed cell, 21 runs (48 atoms, 8 k-points, spin-polarised): from 6.0 min (12 steps) to 44 min (30 steps) on 16 vCPUs, summing to 8.4 h.", "r²SCAN single point, with its SCF unconverged, 4 runs (48 atoms, 8 k-points, spin-polarised): 12 to 21 min each on 16 vCPUs, summing to 71 min.", "r²SCAN single point, 2 runs (48 atoms, 8 k-points, spin-polarised): 2.1 to 2.3 h each on 16 vCPUs (Intel Xeon).", "r²SCAN single point, 2 runs (48 atoms, 8 k-points, spin-polarised): 44 to 45 min each on 32 vCPUs (Intel Xeon).", "r²SCAN single point, 25 runs (spin-polarised): from 2.9 min (8 atoms, 432 k-points) to 79 min (48 atoms, 72 k-points) on 16 vCPUs (Intel Xeon), summing to 6.6 h.", "r²SCAN single point (8 atoms, 48 k-points, spin-polarised): 74 s on 4 vCPUs (Intel Xeon).", "Together these used 377 vCPU-hours.", "Its runs, timed or not, include those on the perfect crystal."]}}